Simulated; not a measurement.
{"material": "amorphous In₇₃Ga₁₀Zn₉Sn₈ oxide", "family": "amorphous oxide semiconductors", "design": {"base": "In", "second": "Ga", "second_percent": 10, "third": "Sn", "third_percent": 8, "fourth": "Zn", "fourth_percent": 9}, "nominal_atomic_percent": {"Ga": 4.01, "In": 29.26, "O": 59.92, "Sn": 3.21, "Zn": 3.61}, "method": "One cell of this glass, which learned potentials quenched from the melt and DFT then relaxed. One cell's values scatter about the glass's. Springs kept the hot anions from pairing. So fast a quench leaves more disorder than a real glass has, and the composition may really crystallise or unmix. VASP then calculated the cells in r²SCAN+rVV10 at one k-point, without spin. A cell counts as relaxed if no force is over 0.15 eV/Å. A learned potential proposes how the ions follow a strain or a field, and directions in which it slides are pinned. That can leave one cell's modulus a fifth too high. The moduli are Voigt's averages, an upper bound. Neighbours are counted within 1.32 times the cation's usual distance to its three nearest anions, and their means are over the cations. The mean bond length averages each kind of bond's median. The formation energy is from the elements' crystals and molecules, whose runs had their own cutoff and k-meshes, with no correction. The electrons' responses are plain r²SCAN's. The spectrum is of independent electrons on a finer mesh, with the empty bands raised by HSE06's shift. Tauc's line is fitted where α is 30,000 to 200,000 per cm, and no gap is given where it ends well below the cells' lowest transitions. The index is at 633 nm, from ε∞ in a finite field, with that spectrum's dispersion.", "check_against_measurements": {"summary": "Against measurements on dense films and bulk glasses of oxides and oxynitrides, this method's mean error, and its root-mean-square error in a change, were: density 1% low and 5% (45 cases); Young's modulus 18% low and 21% (29 cases); index 1% high and 3% (34 cases); dielectric constant κ 3% low and 37% (76 cases); Tauc gap 13% low and 23% (31 cases, and 1 with no value). Over amorphous materials of all sorts, they were 1% high and 2% for 50 bond lengths, and 1% high and 13% for 53 coordination numbers. No formation energy or thermal conductivity was compared.", "properties": {"density": {"bar": "met", "least_change_taken_as_resolved": "12%"}, "Young's modulus": {"bar": "missed, with an error in a change of 21% (23% among films), against a bar of 11% and 64% for predicting no change", "least_change_taken_as_resolved": "26%"}, "refractive index": {"bar": "missed, with an error in a change of 4.1% among films, against a bar of 3.5% and 19% for predicting no change", "least_change_taken_as_resolved": "7%"}, "dielectric constant κ": {"bar": "missed, with an error in a change of 37% (45% among films), against a bar of 15% and 90% for predicting no change", "least_change_taken_as_resolved": "57%"}, "mean bond length": {"bar": "missed, with an error in a change of 2.7% among films, against a bar of 2% and 22% for predicting no change", "least_change_taken_as_resolved": "4%"}, "mean coordination number": {"bar": "missed, with an error in a change of 13% (15% among films), against a bar of 10% and 69% for predicting no change", "least_change_taken_as_resolved": "17%"}}}, "atoms_in_the_cell": {"Ga": 4, "In": 30, "O": 61, "Sn": 3, "Zn": 4}, "density_g_per_cm3": 6.794, "youngs_modulus_gpa": 103.854, "mean_coordination": 5.585, "mean_bond_length_angstrom": 2.134, "formation_energy_ev_per_atom": -1.787, "bulk_modulus_gpa": 110.577, "shear_modulus_gpa": 38.651, "failures": [], "structure_from_the_learned_potential": {"cubic_cell_side_angstrom": 10.943, "positions_angstrom": {"Ga": [[6.539, 0.817, 7.183], [10.494, 0.815, 0.931], [3.916, 6.882, 6.311], [9.643, 7.602, 5.729]], "In": [[7.376, 0.434, 10.391], [7.845, 8.852, 2.127], [5.049, 5.971, 3.431], [0.003, 8.661, 2.58], [3.133, 8.554, 3.63], [7.723, 2.93, 1.849], [9.8, 2.419, 8.528], [5.411, 2.791, 4.386], [10.078, 5.592, 0.145], [7.719, 7.232, 8.679], [4.673, 9.359, 8.346], [1.032, 5.966, 4.491], [8.389, 0.515, 3.941], [4.426, 1.406, 9.897], [9.126, 10.353, 7.593], [10.669, 5.573, 7.982], [7.36, 5.56, 5.939], [4.288, 3.463, 1.43], [5.597, 7.327, 0.543], [1.761, 2.953, 6.24], [10.119, 8.891, 10.416], [1.464, 0.349, 8.543], [3.12, 6.379, 9.25], [0.382, 10.908, 5.402], [7.137, 4.192, 9.66], [5.026, 3.795, 7.257], [2.334, 0.661, 2.889], [2.464, 9.276, 10.889], [8.595, 6.003, 3.06], [1.537, 3.291, 10.136]], "O": [[10.284, 9.231, 6.266], [2.856, 6.759, 4.826], [5.874, 0.153, 8.889], [9.049, 10.623, 0.397], [8.934, 6.476, 7.08], [0.512, 6.842, 6.451], [6.713, 5.11, 7.823], [0.07, 1.697, 10.164], [6.231, 8.159, 7.436], [9.792, 1.398, 5.089], [2.028, 10.323, 6.687], [3.99, 5.4, 0.096], [1.83, 7.285, 10.847], [6.824, 6.901, 2.428], [3.159, 7.969, 7.622], [4.004, 10.429, 4.001], [9.913, 6.941, 9.56], [3.414, 10.22, 1.567], [3.821, 2.673, 5.912], [9.506, 7.607, 1.31], [3.306, 4.8, 2.752], [3.787, 5.446, 7.44], [9.394, 1.764, 2.258], [4.159, 1.832, 2.865], [6.426, 2.398, 6.275], [8.449, 4.499, 4.54], [6.299, 9.423, 0.911], [1.328, 9.776, 3.78], [5.518, 4.873, 5.133], [4.999, 7.735, 4.981], [2.219, 2.31, 8.274], [1.835, 1.361, 4.87], [0.548, 9.904, 0.876], [4.325, 8.093, 10.023], [6.74, 1.54, 3.248], [6.606, 9.879, 3.604], [0.961, 1.692, 1.816], [0.782, 9.338, 9.097], [1.468, 7.161, 2.69], [5.704, 1.117, 0.674], [3.248, 10.656, 9.473], [7.665, 10.588, 6.073], [9.239, 4.544, 1.744], [7.799, 2.581, 10.766], [10.757, 3.641, 6.938], [6.017, 4.088, 2.43], [7.056, 6.224, 10.397], [8.122, 1.173, 8.37], [9.316, 9.725, 3.297], [4.1, 7.364, 2.106], [1.416, 5.09, 9.105], [0.598, 3.977, 4.277], [5.107, 10.514, 6.5], [5.356, 3.115, 9.183], [0.925, 4.643, 0.928], [9.391, 4.325, 9.339], [3.113, 2.437, 0.15], [7.792, 7.575, 5.072], [8.404, 9.198, 9.128], [10.681, 0.783, 7.486], [10.167, 6.999, 4.041]], "Sn": [[5.261, 10.933, 2.323], [2.488, 6.047, 1.365], [6.398, 9.055, 5.527]], "Zn": [[0.107, 3.324, 2.434], [1.273, 8.544, 7.285], [3.477, 0.378, 5.724], [9.844, 3.307, 5.15]]}}, "structure_relaxed_by_dft": {"cubic_cell_side_angstrom": 10.913, "positions_angstrom": {"Ga": [[6.602, 0.756, 7.167], [10.464, 0.772, 0.912], [3.981, 6.862, 6.296], [9.597, 7.557, 5.659]], "In": [[7.366, 0.078, 10.315], [7.834, 8.806, 2.01], [5.051, 6.08, 3.377], [0.008, 8.653, 2.564], [3.147, 8.625, 3.679], [7.637, 2.771, 1.736], [9.711, 2.37, 8.565], [5.402, 2.916, 4.469], [10.019, 5.556, 0.167], [7.64, 7.198, 8.67], [4.594, 9.341, 8.282], [1.048, 5.959, 4.474], [8.38, 0.459, 3.931], [4.448, 1.316, 10.052], [9.31, 10.227, 7.611], [10.606, 5.557, 7.961], [7.292, 5.542, 5.966], [4.287, 3.581, 1.4], [5.603, 7.24, 0.463], [1.714, 2.968, 6.312], [10.149, 8.782, 10.378], [1.429, 0.358, 8.564], [3.047, 6.398, 9.187], [0.416, 0.036, 5.372], [7.151, 4.095, 9.669], [4.952, 3.703, 7.426], [2.311, 0.802, 2.905], [2.668, 9.232, 0.151], [8.533, 5.9, 3.038], [1.563, 3.274, 10.134]], "O": [[10.29, 9.212, 6.064], [2.819, 6.834, 4.864], [5.786, 0.142, 8.882], [9.117, 10.461, 0.37], [8.863, 6.485, 7.065], [0.47, 6.798, 6.415], [6.686, 4.981, 7.834], [0.107, 1.648, 10.126], [6.083, 7.994, 7.348], [9.783, 1.42, 4.996], [2.075, 10.356, 6.689], [3.947, 5.432, 0.081], [1.781, 7.352, 10.776], [6.804, 6.872, 2.37], [3.103, 7.951, 7.575], [3.975, 10.538, 4.09], [9.866, 6.884, 9.522], [3.519, 10.372, 1.636], [3.797, 2.686, 5.966], [9.534, 7.506, 1.289], [3.331, 4.909, 2.747], [3.8, 5.429, 7.442], [9.233, 1.565, 2.202], [4.134, 2.007, 2.92], [6.383, 2.401, 6.372], [8.352, 4.46, 4.564], [6.538, 9.165, 0.495], [1.34, 9.83, 3.725], [5.449, 4.973, 5.098], [4.959, 7.794, 4.875], [2.27, 2.31, 8.305], [1.817, 1.47, 4.865], [0.658, 9.851, 0.825], [4.296, 8.068, 9.969], [6.688, 1.583, 3.424], [6.557, 9.83, 3.474], [0.877, 1.741, 1.831], [0.344, 9.429, 8.734], [1.482, 7.201, 2.699], [5.854, 1.007, 0.79], [3.167, 10.589, 9.527], [7.727, 10.486, 6.038], [9.221, 4.413, 1.747], [7.858, 2.403, 10.62], [10.695, 3.657, 6.934], [6.071, 4.097, 2.331], [7.068, 6.107, 10.37], [8.148, 0.997, 8.34], [9.252, 9.612, 3.271], [4.056, 7.491, 2.019], [1.402, 5.064, 9.078], [0.567, 3.995, 4.249], [5.157, 10.467, 6.475], [5.268, 3.121, 9.386], [0.943, 4.677, 0.93], [9.385, 4.286, 9.345], [3.098, 2.398, 0.262], [7.739, 7.524, 5.008], [8.304, 9.145, 9.063], [10.704, 0.903, 7.385], [10.119, 6.908, 3.984]], "Sn": [[5.243, 0.229, 2.554], [2.45, 6.107, 1.344], [6.41, 9.024, 5.485]], "Zn": [[0.065, 3.381, 2.426], [1.246, 8.534, 7.132], [3.502, 0.519, 5.798], [9.795, 3.313, 5.148]]}}, "run_times": ["melt and quench on the learned potential PET-MAD-S 1.6 (with VASP's single points, to correct its pressure), 6 runs (100 to 103 atoms): 2,483 to 6,345 s each on 16 vCPUs (AMD EPYC, Intel Xeon).", "r²SCAN+rVV10 relaxation in VASP, 6 runs (100 to 103 atoms): 1,176 to 7,676 s each on 16 vCPUs (AMD EPYC, Intel Xeon).", "r²SCAN response to a field in VASP, 4 runs (102 to 103 atoms): 1,313 to 3,494 s each on 16 vCPUs (AMD EPYC, Intel Xeon).", "r²SCAN+rVV10 force constants in VASP, 4 runs (102 to 103 atoms): 1,508 to 2,729 s each on 16 vCPUs (AMD EPYC, Intel Xeon).", "r²SCAN+rVV10 elastic constants in VASP, 6 runs (100 to 103 atoms): 2,451 to 4,088 s each on 16 vCPUs (AMD EPYC, Intel Xeon).", "HSE06 levels in VASP, 4 runs (102 to 103 atoms): 349 to 561 s each on 16 vCPUs (AMD EPYC, Intel Xeon).", "r²SCAN optical spectrum in VASP, 4 runs (102 to 103 atoms): 1,216 to 2,485 s each on 16 vCPUs (AMD EPYC, Intel Xeon)."]}